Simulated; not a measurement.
{"formula": "CaCo3Rh3As4", "space_group": "P-6m2", "property": "magnetic ground state among collinear orders", "method": {"name": "r²SCAN", "program": "dft", "known_error": "On metals of V to Ni other than oxides and halides in our tests, it told rightly whether a magnet has a net moment or is an antiferromagnet in 82 of 96, made strong magnets' net moments 14% too large on average, and gave moments to 13 of 22 that have no magnetic order. Its competing phases and elements may have used any of our builds. Put on one zero, their energies agreed within 0.13 meV per atom in nine of ten, but about one magnetic run in fifty ended in another state."}, "notes": ["The moments are spins alone, and a site's is that within a sphere whose radius is about 0.4 of its atom's shortest bond.", "r²SCAN puts the magnetic metals Cr, Fe and Co too low in energy beside many of their compounds, so one that has been made can seem unstable, most of all where that element is among its competing phases.", "Plain r²SCAN's moments in the antiferromagnetic metals that we tested were about right where the measured ones are large, but 1 to 2 μB too high where those are about 2 μB or less. Plain r²SCAN also gives moments, small or large, to many metals that have no magnetic order."], "caution": "Some of these results are doubtful; see the notes after them.", "values": {"magnetic_order": "antiferromagnetic", "kind_of_order_is_decided_in_this_method": true, "net_moment_μB_per_formula_unit": 0.0, "site_moments_μB": {"Co": [1.48, -1.48, 1.42, -1.42, 1.24, -1.24]}, "list_of_orders": [{"order": "spins opposed in none of the Co–Co pairs at 2.69 Å, all at 3.63 Å and 2/3 at 6.24 Å (1.1 μB on Co)", "energy_meV_per_magnetic_atom": -30}, {"order": "spins opposed in none of the Co–Co pairs at 2.69 Å, all at 3.63 Å and none at 6.24 Å (1.1 μB on Co)", "energy_meV_per_magnetic_atom": -29}, {"order": "the ground state's order (spins opposed in 2/3 of the Co–Co pairs at 2.69 Å, all at 3.63 Å and 1/3 at 6.24 Å)", "energy_meV_per_magnetic_atom": -26}, {"order": "spins opposed in 2/3 of the Co–Co pairs at 2.69 Å, all at 3.63 Å and 2/3 at 6.24 Å", "energy_meV_per_magnetic_atom": -17.0}, {"order": "parallel spins (0.9 μB on Co)", "energy_meV_per_magnetic_atom": 0}]}, "structure": {"cell": {"a": 7.167, "c": 3.648}, "sites": [["Ca", "1a", 0, 0, 0], ["Co", "3j", 0.5396, 0.4604, 0], ["Rh", "3k", 0.2009, 0.7991, 0.5], ["As", "1c", "1/3", "2/3", 0], ["As", "3k", 0.8088, 0.1912, 0.5]], "relaxed_in": "r²SCAN", "starting_structure": "a calculated one from the Open Quantum Materials Database"}, "ground_state": {"method": "r²SCAN", "program": "dft", "energy_above_hull_meV_per_atom": 83}, "notes_on_the_results": {"notes": ["By their coarse meshes of k-points, the list's energies can be several meV off.", "Spins are opposed in 2/3 of the Co–Co pairs at 2.73 Å and in all at 3.65 Å.", "This is the lowest state found from 11 collinear starts. The list's distances and energies, per Co, are from rougher runs with fewer k-points, on the structure relaxed from parallel spins. With the two compared states relaxed and with the full k-points, this state lies 33 meV per Co below parallel spins. The order that is lowest in the list ends 2.8 meV per Co above this one. The list leaves out further states, from −12.2 up.", "In its magnetic order, a distortion strains the crystal by up to 0.2% and shifts atoms by up to 0.03 Å, which is averaged out in the structure that is given."]}}